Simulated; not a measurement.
{"formula": "Ca3Ni2O7", "space_group": "Cmc2_1", "property": "band gap", "method": {"name": "HSE06, without phonons or spin–orbit coupling", "program": "dft", "known_error": "In our tests on 44 magnetic insulators of 3d metals, HSE06 missed the measured gap, mostly an edge of absorption, by 0.7 eV on average, and was usually too wide."}, "notes": ["Those differ slightly, which adds to the error of any difference between the runs, and can by itself fail a check.", "HSE06 can hold up moments and open a false gap in a compound that is really a metal, as many with one d electron or a mixed valence are.", "Coordinates of k are in the reciprocal axes of the conventional cell.", "The remaining notes are on the crystal's structure and ground state.", "r²SCAN+U can choose the wrong magnetic order, or give one to a crystal that really has none."], "caution": "Some of these results are doubtful; see the notes after them.", "values": {"band_gap_eV": 0.4, "gap_type": "direct", "valence_top_at": "zone-boundary point k = (1, 0, 0)", "conduction_bottom_at": "zone-boundary point k = (1, 0, 0)", "least_direct_gap_eV": 0.4, "sizes_of_the_largest_moments_within_atomic_spheres_μB": {"Ni": 0.14}}, "structure": {"cell": {"a": 19.141, "b": 5.238, "c": 5.245}, "sites": [["Ca", "4a", 0, 0.2416, 0], ["Ca", "8b", 0.1855, 0.2438, 0.0815], ["Ni", "8b", 0.0975, 0.2494, 0.5448], ["O", "4a", 0, 0.3225, 0.5506], ["O", "8b", 0.0833, 0.0399, 0.2548], ["O", "8b", 0.1112, 0.4628, 0.8301], ["O", "8b", 0.1953, 0.206, 0.5437]], "relaxed_in": "r²SCAN+U (U = 2.4 eV on Ni)", "starting_structure": "a calculated one from the Materials Project"}, "ground_state": {"method": "r²SCAN+U", "program": "dft", "energy_above_hull_meV_per_atom": 76, "band_gap_eV": 0.0, "magnetic_order": "ferrimagnetic", "kind_of_order_is_decided_in_this_method": false}, "notes_on_the_results": {"notes": ["Both edges belong to the spin of the positive moments.", "The moments change markedly in HSE06: one on Ni is 0.14 μB, against 0.61 μB in r²SCAN+U.", "The remaining notes are on the crystal's structure and ground state.", "The magnetic order is undecided, since the lowest states are too close to rank with confidence.", "The crystal comes out as a metal with its U, which suits insulators: a U favours moments, and an order of charges or orbitals that would open a gap can be missed."]}, "run_times": {"this_property": ["HSE06 single point with band energies, 3 runs (24 atoms, 75 k-points, spin-polarised): from 5.5 min (bands at 5 k-points) to 5.8 min (bands at 9 k-points) on 16 vCPUs (AMD EPYC), summing to 17 min.", "PBEsol+U single point, 6 runs (24 atoms, 15 k-points, spin-polarised): 17 to 27 s each on 4 vCPUs (AMD EPYC), summing to 2.2 min.", "PBEsol+U search for the lowest filling of the orbitals (24 atoms, 15 k-points, spin-polarised, light settings): 43 s on 4 vCPUs (AMD EPYC).", "HSE06 single point with band energies (24 atoms, 75 k-points, bands at 9 k-points, spin-polarised): 20 min on 32 vCPUs (AMD EPYC).", "Together these used 15 vCPU-hours."]}}